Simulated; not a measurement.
{"formula": "ZrTiGe2Sb2", "space_group": "P4mm", "property": "orbital make-up of the electronic states", "method": {"name": "r²SCAN, with Löwdin's projections of the states", "program": "our DFT code", "known_error": "In our tests on 61 crystals, our DFT code and VASP agreed within 0.05 eV on a centre and 1 point on a share nine times in ten, but another choice of orbitals often changes a share by 10 to 60% of itself, and typically moves a centre by 0.1 eV, or by 0.3 for an early metal's d and 0.7 for a metal's p."}, "notes": ["Our DFT code projects the states on free atoms' orbitals, made orthogonal by Löwdin's method, and our own script averages over energy, so counts and shares are approximate.", "A shell's centre is the mean energy of the middle 80% of its filled states, over all its element's atoms, and its marks are the means around their 10% and 90% points. Its count includes its share of the bonds, so a formally empty shell has one too.", "Energies are from the Fermi level, and states are counted down to −17 eV. A shell may have gaps between its marks, so its centre is a mean and needn't be a level. Weight in a distant band can pull a mark far out, and the centre too.", "Densities of states are of both spins, and are converged to about 5%, except beside narrow peaks and in dips. Those at the Fermi level are averaged over about 0.1 eV, so beside a steep edge they take in its tail.", "The rest of the states lies in shells that aren't named, such as most elements' outer s, or in no orbital, as between the atoms. Most metals' empty p shells aren't projected on, so their neighbours' counts and shares take in part of that weight.", "These states are calculated without spin–orbit coupling, which would split Sb 5p."], "values": {"filled_shells": {"Zr 4d": {"electrons_per_atom": 3.2, "centre_eV": -2.04, "lower_mark_eV": -6.9, "upper_mark_eV": -0.4}, "Ti 3d": {"electrons_per_atom": 3.0, "centre_eV": -1.51, "lower_mark_eV": -5.4, "upper_mark_eV": -0.3}, "Ge 4s": {"electrons_per_atom": 1.4, "centre_eV": -8.46, "lower_mark_eV": -11.5, "upper_mark_eV": -3.7}, "Ge 4p": {"electrons_per_atom": 2.8, "centre_eV": -3.24, "lower_mark_eV": null, "upper_mark_eV": -0.9}, "Sb 5s": {"electrons_per_atom": 1.6, "centre_eV": -9.25, "lower_mark_eV": -11.2, "upper_mark_eV": -5.4}, "Sb 5p": {"electrons_per_atom": 3.4, "centre_eV": -2.82, "lower_mark_eV": -6.1, "upper_mark_eV": -0.9}}, "states_at_the_fermi_level_per_eV_per_atom": 0.37, "mean_states_per_eV_per_atom_in_ranges_from_the_fermi_level": {"−1.5 to 0 eV": 0.76, "−0.3 to 0 eV": 0.43, "0 to 0.3 eV": 0.33, "0 to 1.5 eV": 0.34}, "shares_at_the_fermi_level_percent": {"Ti 3d": 35, "Zr 4d": 27, "Sb 5p": 20, "Ge 4p": 13, "Ge 4s": 2, "Sb 5s": 1, "the rest": 3}, "states_at_the_fermi_level_per_eV_per_atom_of_its_element": {"Zr 4d": 0.59, "Ti 3d": 0.77, "Ge 4s": 0.017, "Ge 4p": 0.14, "Sb 5s": 0.01, "Sb 5p": 0.22}}, "structure": {"cell": {"a": 3.762, "c": 8.482}, "sites": [["Zr", "1a", 0, 0, 0], ["Ti", "1b", 0.5, 0.5, 0.496], ["Ge", "2c", 0.5, 0, 0.2573], ["Sb", "1a", 0, 0, 0.625], ["Sb", "1b", 0.5, 0.5, 0.8505]], "relaxed_in": "r²SCAN", "starting_structure": "a calculated one from the Open Quantum Materials Database"}, "ground_state": {"method": "r²SCAN", "program": "our DFT code", "energy_above_hull_meV_per_atom": 16, "magnetic_order": "none"}, "notes_on_the_results": {"notes": ["Part of Ge 4p lies far down, among the s bands, which pull its lower mark down to −8.7 eV, so that isn't given as a value.", "Within 1.5 eV of the Fermi level the density of states, per eV and atom and averaged over about 0.1 eV, is highest (1.18) at −1.30 eV. It stays above half of that from −2.33 to −0.58 eV, which reaches beyond those 1.5 eV. Within 1.5 eV of the Fermi level it is lowest (0.29) at +0.60 eV."]}, "run_times": {"this_property": ["Our DFT code, r²SCAN single point with density of states (6 atoms, 500 k-points, 2,592-point k-mesh for the density of states): 59 s on 4 vCPUs (AMD EPYC)."]}}